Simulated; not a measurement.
{"formula": "FeCrO2F2", "space_group": "Pmm2", "property": "one free layer's structure and bands, and the energy to peel it off the crystal", "method": {"name": "r²SCAN+U+rVV10 (U = 2.5 eV on Fe and 1 eV on Cr), with HSE06 for the gap that is marked so", "program": "dft", "known_error": "Layers with moments or a Hubbard U are all but untested against measurement, and in our tests of r²SCAN+rVV10 on others its exfoliation energies lay within the wide scatter of measurements for three crystals and 35% under the one measurement for a fourth, the gaps of 11 monolayers were on average a fifth narrower than tunnelling spectra give on a substrate (which itself narrows them), and the ionisation energies of three dichalcogenides were within 0.15 eV of the usual values on a substrate, so that with the narrow gaps their affinities came out 0.4 to 0.6 eV too large, while wide-gap BN's ionisation energy was 1.5 eV too small. Those tests were all without HSE06."}, "notes": ["A layer's two faces differ, and the crystal's layers all point one way, so the free layer's energy includes that of the field across it, which the crystal lacks.", "The gap is called direct or indirect in the zone of the layer's magnetic cell.", "The layer is polar, so its ionisation energies and affinities are for its lower face and then its upper one, by the heights in its structure.", "The layer's gap and levels depend on the Hubbard U, and on the program: in our tests on three such layers, two programs' gaps differed by 0.03 to 0.5 eV.", "The layer's values leave out spin–orbit coupling.", "The free layer keeps the order of spins that it has within the crystal, and no other was tried.", "The shortest contact between the crystal's layers is F–F.", "The layer was relaxed with about 14 Å of vacuum between its images, keeping its symmetry, and wasn't tested for distortions or unstable vibrations. Its cell is converged to about 0.3% by its stress, with any steps made between relaxations in fixed cells.", "The space group and the ground state are the bulk crystal's, as are the sizes of the errors in the later notes, though their warnings about the method hold for the layer too.", "The remaining notes are on the crystal's structure and ground state.", "In our tests on oxides, the gap in r²SCAN with a U missed measured ones by 0.5 eV on average, and was about as often too wide as too narrow.", "r²SCAN+U+rVV10 can choose the wrong magnetic order, or give one to a crystal that really has none."], "caution": "Some of these results are doubtful; see the notes after them.", "values": {"exfoliation_energy_meV_per_Å2": 26.8, "exfoliation_energy_meV_per_atom": 52, "layer_band_gap_eV": 1.93, "layer_gap_is_direct": true, "layer_valence_top_at": "Γ", "layer_conduction_bottom_at": "Γ", "layer_band_gap_hse06_eV": 3.24, "layer_ionisation_energy_eV": [7.57, 7.89], "layer_electron_affinity_eV": [5.64, 5.95], "layer_step_in_vacuum_level_eV": 0.31, "layer_magnetic_order": "antiferromagnetic", "layer_thickness_between_outermost_nuclei_Å": 4.25, "layer_strain_when_freed_percent": {"least": -0.7, "greatest": 0.2}, "layer_spacing_in_the_crystal_Å": 5.57, "shortest_contact_between_layers_Å": 2.79}, "structure": {"free_layer": {"layer_group_in_its_standard_setting": "pmm2", "cell": {"a": 3.007, "b": 7.747, "gamma": 90.0}, "columns": ["element", "x", "y", "height_Å", "moment_within_its_sphere_μB"], "atoms": [["Fe", 0.0, 0.25, -0.869, 3.98], ["Fe", 0.0, 0.75, -0.869, -3.98], ["Cr", 0.5, 0.0, 0.901, -2.41], ["Cr", 0.5, 0.5, 0.901, 2.41], ["O", 0.0, 0.0, -0.428, 0.01], ["O", 0.0, 0.5, -0.428, -0.01], ["O", 0.5, 0.25, 0.53, 0.21], ["O", 0.5, 0.75, 0.53, -0.21], ["F", 0.5, 0.25, -2.123, 0.16], ["F", 0.5, 0.75, -2.123, -0.16], ["F", 0.0, 0.0, 2.123, -0.03], ["F", 0.0, 0.5, 2.123, 0.03]], "relaxed_in": "r²SCAN+U+rVV10 (U = 2.5 eV on Fe and 1 eV on Cr)"}, "bulk_crystal": {"cell": {"a": 3.029, "b": 3.865, "c": 5.572}, "sites": [["Fe", "1a", 0, 0, 0], ["Cr", "1d", 0.5, 0.5, 0.3198], ["O", "1b", 0, 0.5, 0.0843], ["O", "1c", 0.5, 0, 0.2503], ["F", "1b", 0, 0.5, 0.5402], ["F", "1c", 0.5, 0, 0.7777]], "relaxed_in": "r²SCAN+U+rVV10 (U = 2.5 eV on Fe and 1 eV on Cr)", "starting_structure": "a calculated one from the Open Quantum Materials Database"}}, "ground_state": {"method": "r²SCAN+U+rVV10", "program": "dft", "energy_above_hull_meV_per_atom": 64, "magnetic_order": "antiferromagnetic"}, "notes_on_the_results": {"notes": ["Where the edges lie is less sure than the gap, since other valleys may come close.", "In HSE06, by the DFT code, at the same positions and without spin–orbit coupling or a dipole correction, the layer's gap is 3.24 eV. The crystal's gap in HSE06 is 3.29 eV.", "The cell given is the layer's magnetic one, with 2 times the area of its chemical cell."]}, "run_times": {"this_property": ["r²SCAN+U+rVV10 single point, 4 runs (12 atoms, spin-polarised): from 19 s (120 k-points) to 25 s (24 k-points, cell with vacuum) on 4 vCPUs (AMD EPYC), summing to 88 s.", "r²SCAN+U+rVV10 single point, 5 runs (12 atoms, 120 k-points, spin-polarised): 6 to 10 s each on 16 vCPUs (AMD EPYC), summing to 40 s.", "r²SCAN+U+rVV10 relaxation in a fixed cell, 4 runs (12 atoms, 24 k-points, spin-polarised, cell with vacuum): from 12 s to 16 s (both of those: 5 steps) on 16 vCPUs (AMD EPYC), summing to 56 s.", "r²SCAN+U+rVV10 single point with band energies, 2 runs (12 atoms, 24 k-points, spin-polarised, cell with vacuum): 13 s (bands at 32 k-points) and 25 s (bands at 60 k-points) on 16 vCPUs (AMD EPYC).", "HSE06 single point with band energies, 2 runs (12 atoms, spin-polarised): 21 s (63 k-points, bands at 5 k-points) and 42 s (24 k-points, bands at 3 k-points, cell with vacuum) on 16 vCPUs (AMD EPYC).", "Together these used 58 vCPU-minutes."]}}